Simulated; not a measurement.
{"formula": "ZrS2", "space_group": "I4/m", "property": "refractive index and optical absorption", "method": {"name": "r²SCAN+rVV10 by independent particles, moved to HSE06's gap, without excitons, local fields, phonons or spin–orbit coupling", "program": "dft", "known_error": "In our tests on 54 crystals with direct gaps over 1.2 eV, it missed the refractive index measured below the gap by 3% on average, while Abbe numbers were about a quarter too high, and absorption near the edge was often only half the measured."}, "notes": ["The onsets share the error of HSE06's gap. In our tests on 150 semiconductors to which it gave 1 to 4 eV, HSE06 missed the measured gap by 0.3 eV on average, and was up to about 1 eV too narrow in ionic ones.", "Coordinates of k are in the reciprocal axes of the conventional cell.", "The remaining notes are on the crystal's structure and ground state.", "The gap in r²SCAN+rVV10 is typically 20 to 30% too narrow, by our tests."], "caution": "Some of these results are doubtful; see the notes after them.", "values": {"refractive_index_at_long_wavelengths": 2.71, "electronic_permittivity": 7.35, "refractive_index_at_589_nm": 3.26, "refractive_index_at_589_nm_by_polarisation": {"across c": 3.15, "along c": 3.47}, "birefringence_at_long_wavelengths": 0.225, "birefringence_at_589_nm": 0.329, "abbe_number": null, "onset_of_direct_absorption_at_1_per_μm_eV": 2.09, "onset_above_band_gap_eV": 0.12, "onset_of_direct_absorption_at_10_per_μm_eV": 2.52, "direct_absorption_at_589_nm_per_μm": 1.2, "efficiency_of_an_ideal_solar_cell_0.5_μm_thick_by_direct_absorption_percent": 19.2}, "measured": ["Measured on ZrS2 (CdI2 type, P-3m1): electronic permittivity 9.23 (in the basal plane, 298 K, infrared reflectance).", "Measured on ZrS2 (P-3m1): electronic permittivity 9.23 (in the basal plane, infrared reflectivity).", "Measured on ZrS2 (P-3m1): refractive index 1.74 (at 589 nm, least principal value).", "Measured on ZrS2 (P-3m1): refractive index 3.14 (in the basal plane).", "Measured on ZrS2 (P-3m1): refractive index 1.74 (along c).", "Measured on ZrS2 (P-3m1): refractive index 3.14 (at 589 nm, middle principal value)."], "structure": {"cell": {"a": 13.18, "c": 3.705}, "sites": [["Zr", "8h", 0.1604, 0.3313, 0], ["S", "8h", 0.038, 0.6672, 0], ["S", "8h", 0.3027, 0.6488, 0]], "relaxed_in": "r²SCAN+rVV10", "starting_structure": "a calculated one from the Open Quantum Materials Database"}, "ground_state": {"method": "r²SCAN+rVV10", "program": "dft", "energy_above_hull_meV_per_atom": 65, "magnetic_order": "none"}, "notes_on_the_results": {"notes": ["Every transition is moved up by 0.52 eV, which makes the least direct gap 2.00 eV, as in HSE06. The band gap in HSE06 is 1.97 eV, and without phonons nothing is absorbed between the two.", "The transition across r²SCAN+rVV10's least direct gap, at a point near k = (0.23, 0.42, 0), is weak: its Kane energy 2|p|²/m is 0.04 eV, as a mean over polarisations (0.06 across c and 0.00 along c). The first transition at that point whose mean Kane energy is 1 eV or more lies 0.62 eV higher.", "Some polarisation reaches 1 per μm at 2.07 eV, and at 2.21 eV all of them do, a spread of 0.15 eV. By axis, it is first reached at 2.07 eV across c and 2.21 eV along c.", "Up to 9 eV, the mean ε₂, smoothed by 0.1 eV, has peaks of 13 at 3.2 eV and 7.8 at 7.3 eV.", "Light of 589 nm lies above the direct gap, so the index there is the real part of a complex one, which we haven't tested and which can change fast with the wavelength. The mean index rises by 0.5762 from 656 to 486 nm, for an Abbe number of 3.9, which doesn't count, since the crystal absorbs at or near those wavelengths.", "Sunlight (AM1.5G) offers 15.3 mA/cm² above the band gap of 1.97 eV, of which a film 500 nm thick on a mirror, with no reflection at its front, absorbs 12.5. With only the radiative loss of a perfect absorber with that gap, a film's efficiency would be 19.2%.", "The remaining notes are on the crystal's structure and ground state.", "The crystal lies 65 meV per atom above another structure of this formula, in space group P-3m1."]}, "run_times": {"this_property": ["HSE06 single point with band energies (12 atoms, 40 k-points, bands at 6 k-points): 19 s on 16 vCPUs (AMD EPYC).", "r²SCAN+rVV10 single point with independent-particle optics (12 atoms, 81 k-points, 126 bands, k·p interpolation between the k-points): 60 s on 4 vCPUs (AMD EPYC).", "r²SCAN+rVV10 single point with independent-particle optics (12 atoms, 81 k-points, 1 k-point for the optics, 39 empty bands): 25 s on 4 vCPUs (AMD EPYC).", "Together these used 11 vCPU-minutes."]}}